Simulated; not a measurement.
{"formula": "Rb3UPu3S8", "space_group": "R-3m", "property": "relaxed structure and formation energy", "method": {"name": "r²SCAN+rVV10", "program": "dft", "known_error": "On compounds of Pa to Cm in our tests, with or without rVV10, it missed over 50 measured formation enthalpies by 0.07 to 0.08 eV per atom and 147 volumes by 2.2% on average."}, "notes": ["A learned potential took the relaxation's first steps, and DFT finished it. No distortion of lower symmetry was looked for, except any that an order of spins or orbitals brings, so the crystal may be unstable against one.", "The hull is built from a list of measured and predicted phases of these elements, in the same method. Most of those were relaxed by a learned potential and then loosely by DFT, which in a few left the potential's cell as it was.", "In our tests the cohesive energies of Th to Cm missed by up to 1 eV per atom.", "The density takes Pu's mass number as 244.", "A label such as S1 counts that element's sites, in the structure's order.", "The formation energy is relative to bcc Rb, α-U, distorted δ-Pu (not its usual form, antiferromagnetic in r²SCAN+rVV10, unlike the real metal) and orthorhombic S₈.", "Our list of phases has no other structure of this formula, so none was compared.", "A partly filled 5f shell has several states in r²SCAN, and a calculation can end in one that is up to 0.1 eV per atom above the lowest, with another gap and another ranking of the magnetic orders.", "The moments on uranium and plutonium are the spins alone, without the orbital moment, which opposes the spin and is usually as large or larger. The real moments on uranium and plutonium, and their order, may be quite different, or they may vanish. With five 5f electrons plutonium's real moment is about 1 μB at most, and with six it is zero, so a larger spin here doesn't mean a larger real moment.", "Uranium and plutonium have no stable isotopes, so this crystal is radioactive.", "r²SCAN+rVV10 can choose the wrong magnetic order, or give one to a crystal that really has none."], "caution": "Some of these results are doubtful; see the notes after them.", "structure": {"cell": {"a": 8.241, "c": 22.958}, "sites": [["Rb", "9d", 0.5, 0, 0.5], ["U", "3a", 0, 0, 0], ["Pu", "9e", 0.5, 0, 0], ["S", "6c", 0, 0, 0.2689], ["S", "18h", 0.1619, 0.8381, 0.0629]], "relaxed_in": "r²SCAN+rVV10", "before_relaxation": {"source": "a calculated one from the Alexandria database", "space_group": "R-3m", "cell": {"a": 8.182, "c": 23.324}, "sites": [["Rb", "9d", 0.5, 0, 0.5], ["U", "3a", 0, 0, 0], ["Pu", "9e", 0.5, 0, 0], ["S", "6c", 0, 0, 0.2706], ["S", "18h", 0.1615, 0.8385, 0.0612]]}}, "values": {"formation_energy_eV_per_atom": -1.923, "energy_above_hull_meV_per_atom": 6, "cohesive_energy_eV_per_atom": 4.87, "band_gap_eV": 0.51, "gap_is_direct": false, "least_direct_gap_eV": 0.56, "density_g_per_cm3": 5.47, "volume_Å3_per_atom": 30.01, "magnetic_order": "ferromagnetic", "kind_of_order_is_decided_in_this_method": false, "net_moment_μB_per_formula_unit": 17.0, "dimensions_of_bonding": 3, "is_polar": false, "nearest_neighbours_Å": {"U–S": 2.73, "Pu–S": 2.8, "Rb–S": 3.34}, "neighbours": {"Rb": "6 S at 3.34 Å [RbS₆ octahedron, angles 74 to 106°]", "U": "6 S at 2.73 Å [US₆ octahedron, angles 85 to 95°]", "Pu": "6 S (2 at 2.80 and 4 at 2.81 Å) [PuS₆ octahedron, angles 82 to 98°]", "S1": "3 Pu at 2.80 Å and 3 Rb at 3.34 Å", "S2": "1 U at 2.73 Å, 2 Pu at 2.81 Å and 2 Rb at 3.34 Å"}, "lowest_mixture_of_other_formulas": [{"formula": "RbPuS2", "space_group": "R-3m", "share_of_atoms": 0.533, "formation_energy_eV_per_atom": -1.953, "structure_is_by_analogy": true}, {"formula": "UPu2S5", "space_group": "Pnma", "share_of_atoms": 0.267, "formation_energy_eV_per_atom": -2.047, "structure_is_from": "the Materials Project"}, {"formula": "Rb2US3", "space_group": "C2/m", "share_of_atoms": 0.2, "formation_energy_eV_per_atom": -1.705, "structure_is_by_analogy": true}], "energy_above_that_mixture_meV_per_atom": 6}, "notes_on_the_results": {"notes": ["Opposed spins lay about as low or lower in the rougher runs, and that order may not have been relaxed in the structure by which parallel spins then gained, so the kind of order isn't decided.", "Through its 6 S, U shares edges with 6 Pu. Through its 6 S, Pu shares edges with 2 U and 4 Pu. That count leaves out Rb.", "The relaxed crystal is itself among the listed phases, one from Alexandria.", "A distortion to a lower symmetry shifts atoms by up to 0.02 Å, which is averaged out in the structure that is given. Before that averaging, U has 6 S (4 at 2.71 and 2 at 2.75 Å).", "The band gap is indirect, from Γ to the zone-boundary point k = (0, 0.5, 1). Both edges of the gap belong to the majority spin. The least direct gap within one spin lies at the zone-boundary point k = (0, 0, 1.5). r²SCAN puts the filled 5f levels of uranium and plutonium too high and the empty ones too low, so the real gap may be much wider than r²SCAN's. Here k is in the reciprocal axes of the conventional cell.", "Its bands and formation energy have no values with spin–orbit coupling, since the further runs for that didn't find the crystal's gap again, even without the coupling. In r²SCAN+rVV10 their gaps are 0.27 eV with it and 0.09 eV without it, on their own k-mesh."]}, "run_times": {"relaxation_and_ground_state": ["The learned potential PET-OMat, first guess at the structure, which DFT may not use (15 atoms): 8 s on 4 vCPUs (Intel Xeon).", "r²SCAN+rVV10 single point (15 atoms, 25 k-points, spin-polarised): 92 s on 4 vCPUs (AMD EPYC).", "r²SCAN+rVV10 single point, 18 runs (spin-polarised): from 39 s (15 atoms, 98 k-points, light settings) to 33 min (30 atoms, 108 k-points) on 16 vCPUs, summing to 1.9 h.", "r²SCAN+rVV10 relaxation, 3 runs (spin-polarised): from 2.6 min (15 atoms, 6×6×6 k-mesh, 2 steps) to 30 min (30 atoms, 108 k-points, 4 steps) on 16 vCPUs (AMD EPYC), summing to 36 min.", "r²SCAN+rVV10 relaxation, 2 runs (30 atoms, 24 k-points, spin-polarised): 16 min (6 steps) and 18 min (4 steps) on 32 vCPUs (AMD EPYC).", "r²SCAN+rVV10 single point, with its SCF unconverged (15 atoms, 108 k-points, spin-polarised, light settings): 4.1 min on 16 vCPUs (Intel Xeon).", "r²SCAN+rVV10 relaxation, with its SCF unconverged, 2 runs (30 atoms, 24 k-points, spin-polarised): 6.0 to 7.8 min each on 16 vCPUs (AMD EPYC).", "r²SCAN+rVV10 single point with band energies, 3 runs (15 atoms, spin-polarised): from 3.1 min (3×3×3 k-mesh, bands at 13 k-points) to 12 min (84 k-points, bands at 18 k-points) on 16 vCPUs (AMD EPYC), summing to 25 min.", "r²SCAN+rVV10+SOC single point with band energies, 2 runs (15 atoms, 3×3×3 k-mesh): 8.3 min (bands at 13 k-points) and 17 min (with a search for the band edges over many further k-points) on 16 vCPUs (AMD EPYC).", "Together these used 76 vCPU-hours."]}}